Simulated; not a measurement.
{"series": "infrared bands: on α-cristobalite SiO₂(101) with 4.9 single silanols per nm²: first Hf(OMe)₄ monomer binds at O–H and loses OMe as MeOH; and in this step HY replaces the grafted group's OMe with Y, releasing MeOH", "what_changes": "the molecule HY", "about": "These values are gathered from the members' own records, and the series may have further members that aren't given here. A pair of members is compared in the methods that have both. The methods disagree on it if two put it in opposite orders, each by more than any stated margin, and it's otherwise too close to tell if one is within that margin. Signs are counted likewise. A percentage is null where the mean size is within the margin. Agreement between methods doesn't show that they're right.", "quantities": [{"quantity": "the harmonic wavenumber of the mean C–H stretch of CH₃ on O, after the step, in cm⁻¹", "methods_and_checks": ["Plane-wave PAW DFT on slabs in VASP 6.6.1, with each method's force constants at its own minimum, for the atoms around the named group alone. In the quantity's name, M stands for an added group's central atom, A for one of the face's own atoms other than C, N, O or a chalcogen, and Hal for a halogen. A mean is over r²SCAN+rVV10's modes of that motion, by our code's assignment, whatever their phase or intensity, so neither it nor a highest mode need be where a member's band peaks. The other methods' modes are matched to those. Anharmonicity, which these values lack, lowers a stretch of H by about 4%, or more if it's hydrogen-bonded. Against 27 measured bands of groups on oxides and nitrides, mostly as powders or films, r²SCAN+rVV10's wavenumbers (with anharmonicity for stretches of H, and otherwise harmonic) are a median 1.5% off, or 27 cm⁻¹, with 11 too high. 25 are within 6%, and the worst is 9% off. Of 24 differences of 20 cm⁻¹ or more between like bands, 19 have the right sign, and their median error is 60%. 2 more measured bands couldn't be matched with a calculated one. 1 hadn't finished, and couldn't turn the verdict. That missed our marks, which were a median of 2.5%, nine in ten within 6%, four signs in five, and differences to 50%."], "members": [{"member": "H₂O", "r²SCAN+rVV10": 3035.0, "rev-vdW-DF2": 2954.0, "PBEsol": 2963.0}, {"member": "H₂S", "r²SCAN+rVV10": 3041.0, "rev-vdW-DF2": 2958.0, "PBEsol": 2965.0}], "agreement": {"margin": 10.0, "all methods": {"on_each_member's_sign": {"agree": 2, "disagree": 0}, "on_each_pair's_order": {"agree": 0, "disagree": 0, "too_close_to_tell": 1}}, "rev-vdW-DF2 against r²SCAN+rVV10": {"on_each_member's_sign": {"agree": 2, "disagree": 0}, "on_each_pair's_order": {"agree": 0, "disagree": 0, "too_close_to_tell": 1}, "mean_difference": -82.0, "mean_absolute_difference_as_percent_of_the_mean_size": 2.7, "mean_absolute_difference_in_changes_between_members_as_percent_of_their_mean_size": null}, "PBEsol against r²SCAN+rVV10": {"on_each_member's_sign": {"agree": 2, "disagree": 0}, "on_each_pair's_order": {"agree": 0, "disagree": 0, "too_close_to_tell": 1}, "mean_difference": -74.0, "mean_absolute_difference_as_percent_of_the_mean_size": 2.4, "mean_absolute_difference_in_changes_between_members_as_percent_of_their_mean_size": null}}}, {"quantity": "the harmonic wavenumber of the mean umbrella of CH₃ on O, after the step, in cm⁻¹", "methods_and_checks": ["Plane-wave PAW DFT on slabs in VASP 6.6.1, with each method's force constants at its own minimum, for the atoms around the named group alone. In the quantity's name, M stands for an added group's central atom, A for one of the face's own atoms other than C, N, O or a chalcogen, and Hal for a halogen. A mean is over r²SCAN+rVV10's modes of that motion, by our code's assignment, whatever their phase or intensity, so neither it nor a highest mode need be where a member's band peaks. The other methods' modes are matched to those. Anharmonicity, which these values lack, lowers a stretch of H by about 4%, or more if it's hydrogen-bonded. Against 27 measured bands of groups on oxides and nitrides, mostly as powders or films, r²SCAN+rVV10's wavenumbers (with anharmonicity for stretches of H, and otherwise harmonic) are a median 1.5% off, or 27 cm⁻¹, with 11 too high. 25 are within 6%, and the worst is 9% off. Of 24 differences of 20 cm⁻¹ or more between like bands, 19 have the right sign, and their median error is 60%. 2 more measured bands couldn't be matched with a calculated one. 1 hadn't finished, and couldn't turn the verdict. That missed our marks, which were a median of 2.5%, nine in ten within 6%, four signs in five, and differences to 50%."], "members": [{"member": "H₂O", "r²SCAN+rVV10": 1473.0, "rev-vdW-DF2": 1429.0, "PBEsol": 1409.0}, {"member": "H₂S", "r²SCAN+rVV10": 1471.0, "rev-vdW-DF2": 1428.0, "PBEsol": 1409.0}], "agreement": {"margin": 10.0, "all methods": {"on_each_member's_sign": {"agree": 2, "disagree": 0}, "on_each_pair's_order": {"agree": 0, "disagree": 0, "too_close_to_tell": 1}}, "rev-vdW-DF2 against r²SCAN+rVV10": {"on_each_member's_sign": {"agree": 2, "disagree": 0}, "on_each_pair's_order": {"agree": 0, "disagree": 0, "too_close_to_tell": 1}, "mean_difference": -43.5, "mean_absolute_difference_as_percent_of_the_mean_size": 3.0, "mean_absolute_difference_in_changes_between_members_as_percent_of_their_mean_size": null}, "PBEsol against r²SCAN+rVV10": {"on_each_member's_sign": {"agree": 2, "disagree": 0}, "on_each_pair's_order": {"agree": 0, "disagree": 0, "too_close_to_tell": 1}, "mean_difference": -63.0, "mean_absolute_difference_as_percent_of_the_mean_size": 4.3, "mean_absolute_difference_in_changes_between_members_as_percent_of_their_mean_size": null}}}, {"quantity": "the harmonic wavenumber of the highest heavy-atom stretch of CH₃ on O, after the step, in cm⁻¹", "methods_and_checks": ["Plane-wave PAW DFT on slabs in VASP 6.6.1, with each method's force constants at its own minimum, for the atoms around the named group alone. In the quantity's name, M stands for an added group's central atom, A for one of the face's own atoms other than C, N, O or a chalcogen, and Hal for a halogen. A mean is over r²SCAN+rVV10's modes of that motion, by our code's assignment, whatever their phase or intensity, so neither it nor a highest mode need be where a member's band peaks. The other methods' modes are matched to those. Anharmonicity, which these values lack, lowers a stretch of H by about 4%, or more if it's hydrogen-bonded. Against 27 measured bands of groups on oxides and nitrides, mostly as powders or films, r²SCAN+rVV10's wavenumbers (with anharmonicity for stretches of H, and otherwise harmonic) are a median 1.5% off, or 27 cm⁻¹, with 11 too high. 25 are within 6%, and the worst is 9% off. Of 24 differences of 20 cm⁻¹ or more between like bands, 19 have the right sign, and their median error is 60%. 2 more measured bands couldn't be matched with a calculated one. 1 hadn't finished, and couldn't turn the verdict. That missed our marks, which were a median of 2.5%, nine in ten within 6%, four signs in five, and differences to 50%."], "members": [{"member": "H₂O", "r²SCAN+rVV10": 1209.0, "rev-vdW-DF2": 1177.0, "PBEsol": 1211.0}, {"member": "H₂S", "r²SCAN+rVV10": 1209.0, "rev-vdW-DF2": 1179.0, "PBEsol": 1216.0}], "agreement": {"margin": 10.0, "all methods": {"on_each_member's_sign": {"agree": 2, "disagree": 0}, "on_each_pair's_order": {"agree": 0, "disagree": 0, "too_close_to_tell": 1}}, "rev-vdW-DF2 against r²SCAN+rVV10": {"on_each_member's_sign": {"agree": 2, "disagree": 0}, "on_each_pair's_order": {"agree": 0, "disagree": 0, "too_close_to_tell": 1}, "mean_difference": -31.0, "mean_absolute_difference_as_percent_of_the_mean_size": 2.6, "mean_absolute_difference_in_changes_between_members_as_percent_of_their_mean_size": null}, "PBEsol against r²SCAN+rVV10": {"on_each_member's_sign": {"agree": 2, "disagree": 0}, "on_each_pair's_order": {"agree": 0, "disagree": 0, "too_close_to_tell": 1}, "mean_difference": 4.5, "mean_absolute_difference_as_percent_of_the_mean_size": 0.4, "mean_absolute_difference_in_changes_between_members_as_percent_of_their_mean_size": null}}}]}